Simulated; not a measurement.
{"formula": "CaMg3Al2", "space_group": "C2/m", "property": "relaxed structure and formation energy", "method": {"name": "r²SCAN", "program": "dft", "known_error": "On alloys and other crystals with few anions or none in our tests, it missed measured formation enthalpies by 0.05 eV per atom and volumes by 1.5% on average. Its competing phases and elements may have used any of our builds. Put on one zero, their energies agreed within 0.13 meV per atom in nine of ten, but about one magnetic run in fifty ended in another state."}, "notes": ["A learned potential took the relaxation's first steps, and DFT finished it. No distortion of lower symmetry was looked for, except any that an order of spins or orbitals brings, so the crystal may be unstable against one.", "The hull is built from a list of measured and predicted phases of these elements, in the same method. Most of those were relaxed by a learned potential and then loosely by DFT, which in a few left the potential's cell as it was.", "The states at the Fermi level are averaged over about 0.1 eV.", "A label such as Mg1 counts that element's sites, in the structure's order.", "The formation energy is relative to fcc Ca, hcp Mg and fcc Al.", "Our list of phases has no other structure of this formula, so none was compared."], "values": {"formation_energy_eV_per_atom": -0.081, "energy_above_hull_meV_per_atom": 100, "cohesive_energy_eV_per_atom": 2.48, "band_gap_eV": 0.0, "states_at_fermi_level_per_eV_per_atom": 0.39, "unenhanced_sommerfeld_coefficient_mJ_per_K2_per_mol_of_atoms": 0.91, "density_g_per_cm3": 2.01, "volume_Å3_per_atom": 22.98, "magnetic_order": "none", "dimensions_of_bonding": 3, "is_polar": false, "nearest_neighbours_Å": {"Al–Al": 2.62, "Mg–Al": 2.81, "Ca–Al": 3.23}, "neighbours": {"Ca": "7 Al at 3.23 to 3.42 Å, 7 Mg at 3.29 to 3.56 Å and 1 Ca at 3.95 Å", "Mg1": "3 Al (2 at 2.81 and 1 at 2.91 Å), 5 Mg (2 at 3.03, 1 at 3.19 and 2 at 3.21 Å) and 2 Ca at 3.39 and 3.53 Å", "Mg2": "4 Al (1 at 2.82, 1 at 3.00 and 2 at 3.31 Å), 5 Mg (2 at 2.95, 1 at 2.99 and 2 at 3.21 Å) and 3 Ca (1 at 3.50 and 2 at 3.56 Å)", "Mg3": "4 Al (1 at 2.85, 1 at 2.97 and 2 at 3.01 Å), 3 Mg (1 at 2.99 and 2 at 3.03 Å) and 2 Ca at 3.29 Å", "Al1": "7 Mg at 2.91 to 3.31 Å, 3 Ca (2 at 3.35 and 1 at 3.39 Å) and 2 Al at 3.36 Å [cuboctahedron]", "Al2": "1 Al at 2.62 Å, 4 Mg (2 at 2.81, 1 at 2.82 and 1 at 2.85 Å) and 4 Ca (2 at 3.23 and 2 at 3.42 Å)"}, "lowest_mixture_of_other_formulas": [{"formula": "CaAl2", "space_group": "Fd-3m", "share_of_atoms": 0.5, "formation_energy_eV_per_atom": -0.363, "structure_is_from": "the Materials Project"}, {"formula": "Mg", "share_of_atoms": 0.5}], "energy_above_that_mixture_meV_per_atom": 100}, "structure": {"cell": {"a": 16.824, "b": 4.674, "c": 7.421, "beta": 109.06}, "sites": [["Ca", "4i", 0.1157, 0, 0.1826], ["Mg", "4i", 0.0721, 0, 0.7027], ["Mg", "4i", 0.3038, 0, 0.0763], ["Mg", "4i", 0.3799, 0, 0.5013], ["Al", "4i", 0.2358, 0, 0.6489], ["Al", "4i", 0.4796, 0, 0.1562]], "relaxed_in": "r²SCAN", "before_relaxation": {"source": "a calculated one from the Alexandria database", "space_group": "C2/m", "cell": {"a": 16.806, "b": 4.721, "c": 7.414, "beta": 108.94}, "sites": [["Ca", "4i", 0.1149, 0, 0.1835], ["Mg", "4i", 0.0727, 0, 0.7022], ["Mg", "4i", 0.3028, 0, 0.0724], ["Mg", "4i", 0.3811, 0, 0.5], ["Al", "4i", 0.2362, 0, 0.6424], ["Al", "4i", 0.4792, 0, 0.1567]]}}, "notes_on_the_results": {"notes": ["No moments survive from a start with parallel spins."]}, "run_times": {"relaxation_and_ground_state": ["The learned potential PET-MAD, first guess at the structure, which DFT may not use (12 atoms): 11 s on 4 vCPUs (AMD EPYC).", "r²SCAN single point, 2 runs (12 atoms): 9 s (135 k-points, light settings) and 10 s (36 k-points, spin-polarised) on 4 vCPUs.", "r²SCAN single point, 2 runs (12 atoms): 10 s (405 k-points) and 13 s (135 k-points, spin-polarised, light settings) on 16 vCPUs (Intel Xeon).", "r²SCAN relaxation, 2 runs (12 atoms): 16 s (160 k-points, 4 steps) and 40 s (405 k-points, 5 steps) on 16 vCPUs (Intel Xeon).", "r²SCAN single point with band energies (12 atoms, 200 k-points, bands at 241 k-points): 9 s on 16 vCPUs (AMD EPYC).", "Together these used 25 vCPU-minutes."]}}